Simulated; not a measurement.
{"formula": "Ba6TeS5", "space_group": "C2/m", "property": "infrared spectrum", "method": {"name": "r²SCAN+rVV10, from the harmonic vibrations at Γ and the Born charges, with the response to a field in r²SCAN", "program": "dft", "known_error": "In our tests of r²SCAN on 200 measured infrared and Raman lines of 41 crystals, half of the frequencies were within 1.6% and nine in ten within 7%, soft ones worst, but no intensity was compared with a measurement."}, "notes": ["By symmetry, the optical modes are 7Ag + 8Bg, seen in Raman spectra alone; and 7Au + 11Bu, seen in infrared spectra alone.", "Only a few kinds of bond are examined in naming a mode's motion, so it may also stretch others.", "The lines are at their harmonic, transverse frequencies. Stability away from Γ wasn't calculated. Intensities are areas, averaged over directions and for a mole of the formula as it's written. A relative one has the largest as 100, and is null where symmetry forbids the line. Brackets give the direction of the field that is absorbed. Only the main shares of the kinetic energy are given.", "The values leave out spin–orbit coupling.", "The remaining notes are on the crystal's structure and ground state.", "The gap in r²SCAN+rVV10 is typically 20 to 30% too narrow, by our tests.", "With spin–orbit coupling a gap in r²SCAN+rVV10 is usually too narrow, so it needn't be nearer the real one than the gap without."], "caution": "Some of these results are doubtful; see the notes after them.", "structure": {"cell": {"a": 7.965, "b": 13.789, "c": 7.955, "beta": 109.55}, "sites": [["Ba", "4i", 0.2614, 0, 0.7402], ["Ba", "8j", 0.2397, 0.3255, 0.7443], ["Te", "2a", 0, 0, 0], ["S", "2d", 0, 0.5, 0.5], ["S", "4g", 0, 0.333, 0], ["S", "4h", 0, 0.1642, 0.5]], "relaxed_in": "r²SCAN+rVV10", "starting_structure": "a calculated one from the Alexandria database"}, "values": {"infrared_active_lines": 18, "strongest_line_cm-1": 142, "its_intensity_km_per_mol": 988, "total_intensity_km_per_mol": 4074, "highest_polar_longitudinal_frequency_cm-1": 251, "lines": [{"frequency_cm-1": 64, "symmetry": "Bu (⊥ b)", "relative_intensity": 4, "raman_active": false, "kinetic_energy": "Ba 75%, Te 24%"}, {"frequency_cm-1": 67, "symmetry": "Bg", "relative_intensity": null, "raman_active": true, "kinetic_energy": "Ba 99%"}, {"frequency_cm-1": 68, "symmetry": "Ag", "relative_intensity": null, "raman_active": true, "kinetic_energy": "Ba 100%"}, {"frequency_cm-1": 69, "symmetry": "Au (∥ b)", "relative_intensity": 2, "raman_active": false, "kinetic_energy": "Ba 85%"}, {"frequency_cm-1": 71, "symmetry": "Bu (⊥ b)", "relative_intensity": 4, "raman_active": false, "kinetic_energy": "Ba 71%, Te 27%"}, {"frequency_cm-1": 75, "symmetry": "Bu (⊥ b)", "relative_intensity": 2, "raman_active": false, "kinetic_energy": "Ba 86%"}, {"frequency_cm-1": 80, "symmetry": "Bg", "relative_intensity": null, "raman_active": true, "kinetic_energy": "Ba 98%"}, {"frequency_cm-1": 84, "symmetry": "Ag", "relative_intensity": null, "raman_active": true, "kinetic_energy": "Ba 98%"}, {"frequency_cm-1": 87, "symmetry": "Bg", "relative_intensity": null, "raman_active": true, "kinetic_energy": "Ba 97%"}, {"frequency_cm-1": 92, "symmetry": "Bg", "relative_intensity": null, "raman_active": true, "kinetic_energy": "Ba 96%"}, {"frequency_cm-1": 92, "symmetry": "Au (∥ b)", "relative_intensity": 6, "raman_active": false, "kinetic_energy": "Ba 67%, Te 32%"}, {"frequency_cm-1": 105, "symmetry": "Ag", "relative_intensity": null, "raman_active": true, "kinetic_energy": "Ba 99%"}, {"frequency_cm-1": 107, "symmetry": "Au (∥ b)", "relative_intensity": 0, "raman_active": false, "kinetic_energy": "Ba 99%"}, {"frequency_cm-1": 111, "symmetry": "Ag", "relative_intensity": null, "raman_active": true, "kinetic_energy": "Ba 100%"}, {"frequency_cm-1": 118, "symmetry": "Bu (⊥ b)", "relative_intensity": 6, "raman_active": false, "kinetic_energy": "Te 54%, Ba 41%"}, {"frequency_cm-1": 119, "symmetry": "Bu (⊥ b)", "relative_intensity": 9, "raman_active": false, "kinetic_energy": "Te 52%, Ba 44%"}, {"frequency_cm-1": 126, "symmetry": "Au (∥ b)", "relative_intensity": 1, "raman_active": false, "kinetic_energy": "Ba 54%, Te 40%"}, {"frequency_cm-1": 132, "symmetry": "Ag", "relative_intensity": null, "raman_active": true, "kinetic_energy": "Ba 98%"}, {"frequency_cm-1": 136, "symmetry": "Bu (⊥ b)", "relative_intensity": 75, "raman_active": false, "kinetic_energy": "S 90%", "motion": "stretches Ba–S"}, {"frequency_cm-1": 142, "symmetry": "Au (∥ b)", "relative_intensity": 100, "raman_active": false, "kinetic_energy": "S 87%", "motion": "stretches Ba–S"}, {"frequency_cm-1": 144, "symmetry": "Bu (⊥ b)", "relative_intensity": 87, "raman_active": false, "kinetic_energy": "S 89%", "motion": "stretches Ba–S"}, {"frequency_cm-1": 151, "symmetry": "Bg", "relative_intensity": null, "raman_active": true, "kinetic_energy": "S 98%", "motion": "stretches Ba–S"}, {"frequency_cm-1": 156, "symmetry": "Bu (⊥ b)", "relative_intensity": 53, "raman_active": false, "kinetic_energy": "S 93%", "motion": "stretches Ba–S"}, {"frequency_cm-1": 161, "symmetry": "Bg", "relative_intensity": null, "raman_active": true, "kinetic_energy": "S 97%", "motion": "stretches Ba–S"}, {"frequency_cm-1": 166, "symmetry": "Au (∥ b)", "relative_intensity": 0, "raman_active": false, "kinetic_energy": "S 95%", "motion": "stretches Ba–S"}, {"frequency_cm-1": 167, "symmetry": "Ag", "relative_intensity": null, "raman_active": true, "kinetic_energy": "S 95%", "motion": "stretches Ba–S"}, {"frequency_cm-1": 168, "symmetry": "Bg", "relative_intensity": null, "raman_active": true, "kinetic_energy": "S 96%", "motion": "stretches Ba–S"}, {"frequency_cm-1": 173, "symmetry": "Bu (⊥ b)", "relative_intensity": 7, "raman_active": false, "kinetic_energy": "S 95%", "motion": "stretches Ba–S"}, {"frequency_cm-1": 183, "symmetry": "Au (∥ b)", "relative_intensity": 28, "raman_active": false, "kinetic_energy": "S 95%", "motion": "stretches Ba–S"}, {"frequency_cm-1": 196, "symmetry": "Bg", "relative_intensity": null, "raman_active": true, "kinetic_energy": "S 99%", "motion": "stretches Ba–S"}, {"frequency_cm-1": 198, "symmetry": "Bu (⊥ b)", "relative_intensity": 19, "raman_active": false, "kinetic_energy": "S 95%", "motion": "stretches Ba–S"}, {"frequency_cm-1": 199, "symmetry": "Ag", "relative_intensity": null, "raman_active": true, "kinetic_energy": "S 98%", "motion": "stretches Ba–S"}, {"frequency_cm-1": 222, "symmetry": "Bu (⊥ b)", "relative_intensity": 9, "raman_active": false, "kinetic_energy": "S 98%", "motion": "stretches Ba–S"}]}, "ground_state": {"method": "r²SCAN+rVV10", "program": "dft", "energy_above_hull_meV_per_atom": 27, "magnetic_order": "none"}, "notes_on_the_results": {"notes": ["The second strongest line, at 144 cm⁻¹, is 87% as strong as the strongest, so a small error could make them change places.", "The Born charges, as means over directions and each element's atoms, are 2.56 for Ba, −2.31 for Te and −2.61 for S."]}, "run_times": {"this_property": ["r²SCAN+rVV10 finite-difference Γ-point phonons with their ground state (12 atoms, 36 k-points): 90 s on 16 vCPUs (Intel Xeon).", "r²SCAN DFPT permittivity and Born charges with their ground state (12 atoms, 36 k-points, further k-points of its own for the field's response): 29 s on 16 vCPUs (AMD EPYC).", "Together these used 32 vCPU-minutes."]}}